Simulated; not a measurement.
{"material": "amorphous Zr₂₉Ti₂₈Sr₂₃Si₂₀ oxide", "nominal_atomic_percent": {"O": 63.9, "Si": 7.22, "Sr": 8.3, "Ti": 10.11, "Zr": 10.47}, "how_its_cells_were_made": "The learned potential PET-MAD-S 1.6 cooled 6 melts of about 99 atoms (starting temperature 3900 to 4200 K) at 85 to 93 K/ps, with its pressure corrected to DFT's, to 45% of their starting temperature, and then to 300 K in a few ps. VASP, in r²SCAN+rVV10 without spin, then relaxed each glass's atoms and volume at 0 K. Springs kept the hot anions from pairing. So fast a quench leaves more disorder than a real glass has, and the composition may really crystallise or unmix.", "cell": "Number 5 of 6. One cell's values scatter about the glass's.", "atoms_in_the_cell": {"O": 64, "Si": 7, "Sr": 8, "Ti": 10, "Zr": 11}, "structure": {"method": "A learned potential's quench, last relaxed in r²SCAN+rVV10 by our DFT code.", "cubic_cell_side_angstrom": 11.003, "positions_angstrom": {"O": [[3.17, 1.01, 1.6], [10.54, 8.69, 3.73], [0.7, 1.27, 2.92], [5.96, 0.61, 2.1], [0.08, 5.16, 6.02], [6.29, 9.75, 10.98], [4.74, 9.47, 2.07], [5.45, 10.63, 4.75], [2.63, 9.82, 3.67], [1.52, 7.5, 2.17], [10.08, 7.53, 6.37], [9.31, 4.0, 7.34], [3.76, 4.7, 4.41], [4.74, 6.2, 7.15], [0.4, 9.03, 9.77], [10.88, 5.84, 0.44], [9.31, 8.33, 10.96], [3.78, 7.41, 3.59], [10.67, 1.52, 7.25], [4.58, 4.16, 2.07], [2.15, 7.48, 10.69], [4.36, 6.45, 1.17], [7.94, 1.45, 6.77], [9.37, 2.51, 1.98], [8.76, 6.93, 3.07], [5.63, 5.38, 9.7], [5.98, 8.97, 7.05], [0.49, 10.42, 5.49], [10.6, 3.36, 10.54], [1.89, 10.09, 8.02], [6.07, 3.26, 4.81], [6.63, 3.89, 7.65], [4.73, 0.07, 7.38], [7.43, 9.4, 2.26], [9.86, 9.72, 7.63], [6.38, 5.8, 3.31], [6.63, 1.18, 9.31], [8.31, 6.6, 8.04], [3.09, 5.1, 9.17], [8.24, 9.88, 5.61], [0.13, 6.07, 8.67], [9.33, 0.19, 10.14], [4.02, 3.46, 6.62], [2.85, 9.84, 0.08], [2.32, 4.11, 0.43], [1.17, 3.59, 7.97], [8.26, 4.71, 0.81], [9.6, 0.01, 3.75], [0.97, 2.91, 5.0], [8.33, 4.98, 4.87], [4.48, 0.63, 10.28], [3.88, 2.01, 4.27], [1.94, 1.2, 10.22], [0.03, 4.18, 2.72], [1.7, 7.75, 5.26], [0.34, 9.84, 1.59], [4.37, 8.75, 9.15], [5.71, 2.93, 0.22], [2.43, 7.68, 7.83], [3.86, 8.94, 5.87], [9.42, 2.45, 5.0], [7.71, 9.2, 8.85], [4.42, 2.95, 9.14], [7.46, 7.53, 5.1]], "Si": [[4.46, 3.32, 5.07], [2.95, 8.45, 4.52], [5.1, 10.08, 6.18], [7.74, 6.25, 4.12], [6.18, 10.07, 1.53], [5.4, 1.97, 9.99], [3.05, 0.47, 0.08]], "Sr": [[6.93, 3.05, 2.27], [2.57, 1.5, 7.83], [2.36, 3.2, 2.7], [8.81, 2.29, 9.01], [0.03, 6.36, 3.93], [2.36, 5.39, 6.65], [7.58, 6.69, 10.51], [10.97, 1.04, 0.57]], "Ti": [[2.28, 8.94, 9.41], [0.02, 3.23, 6.5], [0.32, 10.32, 3.36], [5.07, 4.54, 8.16], [9.94, 5.85, 7.37], [9.51, 9.58, 9.58], [4.23, 7.84, 7.56], [4.64, 5.71, 2.99], [9.94, 4.27, 1.03], [10.49, 2.53, 3.47]], "Zr": [[8.2, 8.34, 6.99], [4.22, 4.58, 10.99], [1.18, 4.67, 9.8], [4.25, 0.27, 3.22], [9.52, 0.47, 5.93], [0.66, 8.98, 6.77], [3.21, 8.1, 1.42], [8.58, 9.01, 3.79], [7.72, 3.32, 6.05], [5.95, 10.22, 9.06], [0.22, 7.87, 0.54]]}}, "density": {"method": "The volume that VASP's r²SCAN+rVV10 gave after the learned potential's quench.", "known_error": "It was 4% from the measured density (root mean square) in 45 oxide glasses and dense films.", "g_per_cm3": 4.24}, "thermal_conductivity": {"method": "Calculated by the harmonic theory of Allen and Feldman, in r²SCAN+rVV10 without spin, by our plane-wave PAW DFT code. That relaxed the cell's atoms again at its volume, to 0.003 eV/Å, and found its force constants by perturbation theory, at 500 eV and Γ. They were interpolated to 4×4×4 wavevectors, with the long-ranged forces of the Born charges. A mode's diffusivity sums its couplings to the others by the heat flux, and we gave that sum's delta function a Gaussian's standard deviation of 1.2 meV, which is four spacings of the lower half of the modes. The modes have Bose–Einstein statistics, and the structure is frozen at every temperature. Anharmonicity, the long free paths of sound waves, any electrons' heat and a film's interfaces are left out.", "known_error": "It usually reads low, and it failed its check on films. For about 55 bulk oxide glasses at room temperature, it gave a median 0.8 of the measured value, and 0.65 to 1.1 for eight in ten. About a quarter of those were measured as diffusivities, which we multiplied by our own heat capacities. For 19 oxide and nitride films the median was 0.8 too, but that range was 0.5 to 1.6, and it predicted the changes between one laboratory's films no better than assuming none. In–Zn and In–Ga–Zn oxides read 0.45 to 0.75, and no oxide of Hf or Zr could be checked. Other temperatures are nearly unchecked, and the cold values can be much lower still, as Si₃N₄'s was at 100 K.", "at_300_k_w_per_m_k": 0.787, "along_x_y_and_z_at_300_k_w_per_m_k": [0.68, 0.816, 0.866], "by_temperature_w_per_m_k": {"100 K": 0.402, "150 K": 0.551, "200 K": 0.657, "250 K": 0.733, "300 K": 0.787, "400 K": 0.856, "500 K": 0.895, "600 K": 0.919}}, "dielectric_response": {"method": "Perturbation theory in r²SCAN+rVV10 by our DFT code, on a shifted 2×2×2 mesh, with the ions' part from the harmonic modes at Γ. One soft mode can dominate that part in a cell.", "known_error": "These weren't themselves checked against measurements. In 356 oxide cells both constants were a median 2% above those of a method in VASP, whose static constant erred by about 25% against measured oxides. That one was 1.6 to 1.8 times too high for five of nine films with much La or Zr, and only 0.4 to 0.6 of the four highest measured constants, those of Nb₂O₅, SrTa₂O₆, LaLuO₃ and a bismuth borate.", "electronic_dielectric_constant": 3.82, "static_dielectric_constant": 15.5, "mean_born_charges_e": {"O": -2.23, "Si": 3.48, "Sr": 2.61, "Ti": 4.39, "Zr": 4.88}}, "run_times": ["r²SCAN+rVV10 relaxation, perturbation theory with a field and Allen–Feldman sums in our DFT code (100 atoms): 697 s on 16 vCPUs (AMD EPYC)."]}